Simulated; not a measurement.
{"formula": "Co2Ge", "space_group": "P6_3/mmc", "property": "phonon-limited electrical resistivity", "method": {"name": "An attempt at harmonic phonons and their coupling to each spin's electrons by linear response in PBEsol, without spin–orbit coupling", "program": "dft", "known_error": "It leaves out magnons and disorder of the spins, and in our tests it gave 0.24 to 0.79 times the measured resistivities of seven magnets that are ordered at 300 K, and Fe's current a polarisation of 21%, against 77% measured in a film (arXiv:2412.20531)."}, "notes": ["It's in PBEsol since the DFT code's linear response in r²SCAN doesn't take magnets.", "The remaining notes are on the crystal's structure and ground state.", "A real form can lie above another if it is made at high pressure or temperature. DFT can also misrank two forms, as r²SCAN puts rutile above anatase, and hcp Co above bcc.", "r²SCAN puts the magnetic metals Cr, Fe and Co too low in energy beside many of their compounds, so one that has been made can seem unstable, most of all where that element is among its competing phases.", "r²SCAN can give a metal moments that are too large, or that the real one lacks, and can choose the wrong order."], "caution": "The crystal's structure or ground state is in some doubt; see the notes after the results.", "values": {"resistivity_300K_microohm_cm": null}, "structure": {"cell": {"a": 4.034, "c": 4.901}, "sites": [["Co", "2a", 0, 0, 0], ["Co", "2c", "1/3", "2/3", 0.25], ["Ge", "2d", "1/3", "2/3", 0.75]], "relaxed_in": "r²SCAN", "starting_structure": "a calculated one from the Materials Project"}, "ground_state": {"method": "r²SCAN", "program": "dft", "energy_above_hull_meV_per_atom": 138, "magnetic_order": "antiferromagnetic"}, "notes_on_the_results": {"notes": ["No value is given. PBEsol loses its moments, so the response would be of another state than the ground state's. Either state may be the real one.", "The remaining notes are on the crystal's structure and ground state.", "Another structure of this formula, one from the Materials Project in space group Pnma, lies 56 meV per atom below the crystal.", "In its magnetic order, a distortion strains the crystal by up to 1.3% and shifts atoms by up to 0.09 Å, which is averaged out in the structure that is given."]}, "run_times": {"this_property": ["PBEsol single point, 2 runs (12 atoms): 15 s (72 k-points, spin-polarised) and 23 s (630 k-points) on 4 vCPUs (AMD EPYC).", "PBEsol single point (12 atoms, 630 k-points, spin-polarised): 37 s on 16 vCPUs (Intel Xeon).", "PBEsol relaxation (12 atoms, 280 k-points, spin-polarised, 7 steps): 21 s on 16 vCPUs (AMD EPYC).", "Together these used 18 vCPU-minutes."]}}